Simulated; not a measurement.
{"formula": "WS2", "space_group": "R3m", "property": "barrier to an atom's migration", "of": {"atom": "S", "mechanism": "interstitial", "path": "the easiest"}, "method": {"name": "r²SCAN+rVV10 in a supercell, on paths from nudged elastic bands in the learned potential PET-MAD", "program": "The DFT code, with UPET 0.3.1 and ASE 3.30 for the paths", "known_error": "For insulators' own interstitials we have compared only four barriers with measurements, and plain r²SCAN was 0.2 to 0.4 eV too low for F in three fluorites, and 0.06 for Ag in AgBr."}, "notes": ["The barrier is the least energy, above the lowest form of one isolated interstitial, at which the hops that were found join into an endless path. The energy to make the interstitial, its binding to other defects, and zero-point motion are left out.", "The supercell has 48 atoms and repeats every 9.6 Å, with the crystal's lattice held. The supercell is neutral, but its interstitial may pass charge to the crystal's bands, and a real one may be charged.", "The potential's own values, the hops' lengths and the size corrections come from structures that the learned potential PET-MAD relaxed and DFT didn't. The potential was trained on r²SCAN.", "Each energy has its own size correction, for the strain between the defect and its periodic copies, which the potential finds in a cell of 192 atoms.", "The limiting hop is that of DFT's path, and needn't be the one that sets the potential's own barrier.", "An element's sites are numbered in the order in which the structure lists them.", "Fixed settings of the search for hops, unless a run says otherwise: BFGS relaxes the defect's forms to 0.015 eV/Å or for 150 steps, whichever comes first. A band starts with 5 to 9 images between its ends, and has springs of 1 eV/Å² and the improved tangent. FIRE moves it to 0.3 eV/Å or for 25 steps, and then, with its top image climbing and looser limits for the others, to 0.04 eV/Å or for 80 steps. A band that passes a resting place is split there. A top image that hasn't settled is then moved on its own, by BFGS. A hop is given up if its ends relax to other places, if over 0.12 eV/Å is left on its top image, or if an atom jumps over 2.2 Å between images. In a larger cell BFGS relaxes each form and saddle to 0.01 eV/Å or for 110 steps, with a saddle kept from moving along its band. Any band still running 120 minutes into the search is stopped, and so is any relaxation at 180 minutes.", "Fixed settings of DFT's correction of a hop: it takes up to 10 quasi-Newton steps, which start from the potential's force constants and move no atom over 0.2 Å. They end once the next is predicted to change the energy by under 0.02 eV, or 0.06 after the last that is allowed, and that change is added. A saddle whose first forces reach 0.15 eV/Å (rms) is also tested by a step off it, if any step is left.", "The values leave out spin–orbit coupling.", "The remaining notes are on the crystal's structure and ground state.", "The gap in r²SCAN+rVV10 is typically 20 to 30% too narrow, by our tests.", "With spin–orbit coupling a gap in r²SCAN+rVV10 is usually too narrow, so it needn't be nearer the real one than the gap without."], "caution": "Some of these results are doubtful; see the notes after them.", "values": {"barrier_eV": 0.06, "path_crosses_the_crystal": "in the ab plane", "hops_calculated_in_DFT": [{"between": "form A and form B", "length_Å": 3.54, "saddle_above_the_lowest_form_eV": 0.06}, {"between": "form A and form B", "length_Å": 1.59, "saddle_above_the_lowest_form_eV": 0.13}], "energy_above_the_lowest_form_eV": {"form A": 0.0, "form B": 0.03}, "neighbours_of_the_moving_atom": {"at_the_limiting_saddle": "2 S at 2.02 to 2.16 Å", "nearest_other_atom_there": "S at 2.90 Å", "nearest_S_there_had_they_not_moved": "1.72 to 1.89 Å"}, "size_correction_in_the_barrier_eV": 0.03, "by_the_learned_potential_alone": {"barrier_eV": 0.23, "energies_along_the_limiting_hop_without_size_correction_eV": [0.0, 0.0, 0.12, 0.19, 0.15, 0.18, 0.2, 0.02, 0.0, 0.08, 0.2, 0.18, 0.15], "limiting_hop_bows_by_Å": 1.8}}, "structure": {"cell": {"a": 3.172, "c": 18.713}, "sites": [["W", "3a", 0, 0, 0], ["S", "3a", 0, 0, 0.2499], ["S", "3a", 0, 0, 0.4168]], "relaxed_in": "r²SCAN+rVV10", "starting_structure": "a measured one from the Crystallography Open Database"}, "ground_state": {"method": "r²SCAN+rVV10", "program": "dft", "energy_above_hull_meV_per_atom": 0, "magnetic_order": "none"}, "notes_on_the_results": {"notes": ["As the potential relaxes it, without DFT, the interstitial can rest in several forms. Form A is at (0.28, 0.56, 0.16), with 1 S at 1.88 Å. Form B, which is 0.10 eV higher, is at (0.00, 0.00, 0.18), with 1 S at 1.87 Å. Form C, which is 1.01 eV higher, is a pair of S atoms 1.96 Å apart, in place of one on a site of S1. Form D, which is 1.05 eV higher, is a pair of S atoms 1.94 Å apart, in place of one on a site of S2.", "As the potential relaxes it, form A has equivalent places 0.5 Å apart, which the search counts as one. No saddle was sought for the step between them, so if the path needs that step, the barrier may be higher.", "In the potential, and before any correction for the cell's size, the limiting hop has a resting place on the way, 0.20 eV below the saddle.", "The interstitial and the saddle were both started with a spin, and ended with none.", "On the potential's interstitial and saddle, r²SCAN+rVV10 found forces of 0.14 eV/Å (rms). Relaxing them in r²SCAN+rVV10 moved atoms by up to 0.07 Å. That took 1 step for the interstitial and 1 step for the saddle.", "Joining hops into one network in all three directions takes 4.10 eV without a size correction, by a calculation that rests partly on structures which only the potential relaxed.", "For such a defect a potential can be much farther from DFT than for a simple ion in a salt. To the potential this lattice is squeezed, with a mean pressure of 1.9 GPa, which can shift its own values.", "In the supercell the potential has 0.20 eV for the saddle that limits its own easiest path, and on the same structures, with no atom moved, a second potential, PET-OMat, has 0.00 eV.", "The search follows a limited number of forms and hops, and can miss a lower path. Of 40 candidate hops, 16 were followed to a saddle."]}, "run_times": {"this_property": ["The learned potential PET-MAD, relaxations and nudged elastic bands for an interstitial's hops (49 atoms, at least 16 paths, minima and saddles relaxed again with 193 atoms): 40 min on 16 vCPUs (AMD EPYC).", "The learned potential PET-MAD, finite-difference Hessian to precondition DFT's steps, 4 runs (49 atoms): 24 to 27 s each on 4 vCPUs (Intel Xeon), summing to 99 s.", "r²SCAN+rVV10 single point, 11 runs (49 atoms, 1 k-point, spin-polarised): 2.2 to 2.6 min each on 4 vCPUs (AMD EPYC), summing to 27 min.", "Together these used 12 vCPU-hours."]}}